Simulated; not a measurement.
{"formula": "Sc5Si3", "space_group": "P6_3/mcm", "property": "relaxed structure and ground state", "method": {"name": "r²SCAN", "program": "VASP 6.6.1", "in_general": "The crystal is relaxed with density functional theory in VASP, a plane-wave PAW code, using r²SCAN, a meta-GGA functional, with spin. DFT starts from a learned potential's guess (PET-MAD or PET-OMat) where that lies near the starting structure, and from the starting structure too where the guess goes far. A few collinear magnetic orders are tried wherever a moment survives, and the relaxation keeps the starting symmetry unless such an order lowers it. All this is at 0 K, for perfectly ordered crystals, without zero-point energy, spin–orbit coupling, a Hubbard U or long-range dispersion forces. VASP gives the energies, forces and stresses, and our own optimiser moves the atoms and the cell, with the stress corrected for the finite cutoff."}, "values": {"volume_Å3_per_atom": 19.64, "density_g_per_cm3": 3.27, "formation_energy_eV_per_atom": -0.807, "cohesive_energy_eV_per_atom": 5.07, "band_gap_eV": 0.0, "magnetic_order": "none"}, "structure": {"cell": {"a": 7.886, "c": 5.835}, "sites": [["Sc", "4d", "1/3", "2/3", 0], ["Sc", "6g", 0.2419, 0, 0.25], ["Si", "6g", 0.6057, 0, 0.25]], "relaxed_in": "r²SCAN", "starting_structure": "a calculated one from the Materials Project", "before_relaxation": {"space_group": "P6_3/mcm", "cell": {"a": 7.895, "c": 5.845}, "sites": [["Sc", "4d", "1/3", "2/3", 0], ["Sc", "6g", 0.2415, 0, 0.25], ["Si", "6g", 0.6053, 0, 0.25]]}}, "notes_on_the_results": {"notes": ["Relaxed Sc₅Si₃: space group P6_3/mcm, 16 atoms in the primitive cell, 19.64 Å³ per atom, 3.27 g/cm³", "Neighbours: Sc1 has 6 Si at 2.83 Å and 8 Sc (2 at 2.92 and 6 at 3.38 Å). Sc2 has 5 Si (2 at 2.72, 1 at 2.87 and 2 at 3.16 Å) and 10 Sc (2 at 3.30, 4 at 3.38 and 4 at 3.49 Å). Si has 9 Sc at 2.72 to 3.16 Å. The shortest Si–Si distance is 3.36 Å.", "Formation energy: −0.807 eV per atom, from hcp Sc (space group P6_3/mmc, ferromagnetic in r²SCAN, unlike the real metal; the moments lower it by about 40 meV per atom) and Si (space group Fd-3m).", "Cohesive energy: 5.07 eV per atom, from free atoms. The elements' own are Sc 4.02, Si 4.67.", "Magnetism: no moments. No lower state came from starting with parallel spins.", "Band gap (r²SCAN): none, so it is a metal. The density of states at the Fermi level, averaged over about 0.1 eV, is 0.59 per eV per atom."]}, "run_times": {"this_calculation": ["VASP, r²SCAN single point, 4 runs (16 atoms): from 4.3 min (96 k-points, light settings) to 15 min (96 k-points, spin-polarised, light settings) on 4 vCPUs, summing to 34 min.", "The learned potential PET-OMat, finite-difference Hessian to precondition DFT's relaxation (16 atoms): 9 s on 4 vCPUs (Intel Xeon).", "VASP, r²SCAN relaxation (16 atoms, 80 k-points, 2 steps): 4.9 min on 16 vCPUs (AMD EPYC).", "VASP, r²SCAN single point with band energies (16 atoms, 175 k-points, bands at 64 k-points): 15 min on 16 vCPUs (AMD EPYC).", "Together these used 7.6 vCPU-hours."]}}